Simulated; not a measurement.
{"formula": "Ag6SnF12", "space_group": "R-3", "property": "magnetic moments under pressure", "method": {"name": "r²SCAN, from cells of slightly less and more volume with the shape and atoms relaxed, at 0 K", "program": "dft", "known_error": "In our tests of r²SCAN on three strongly magnetic metals, the net moment's fall with pressure was within 12% of the measured one in two of them, but three times too small in YFe₂, and in 29 crystals whose d ln m/d ln V was 1 or more, another meta-GGA found no magnetic order in half, and typically differed by a factor of two in the rest."}, "notes": ["The values leave out spin–orbit coupling.", "The remaining notes are on the crystal's structure and ground state.", "Without a U, r²SCAN can turn an insulating oxide or halide with moments into a metal.", "r²SCAN can give a metal moments that are too large, or that the real one lacks, and can choose the wrong order."], "structure": {"cell": {"a": 10.101, "c": 9.754}, "sites": [["Ag", "18f", 0.0389, 0.2474, 0.6463], ["Sn", "3a", 0, 0, 0], ["F", "18f", 0.0194, 0.2312, 0.3974], ["F", "18f", 0.0547, 0.1826, 0.8866]], "relaxed_in": "r²SCAN", "starting_structure": "a calculated one from the Open Quantum Materials Database"}, "values": {"log_moment_slope_with_log_volume": -0.01, "hydrostatic_bulk_modulus_GPa": 62.3}, "ground_state": {"method": "r²SCAN", "program": "dft", "energy_above_hull_meV_per_atom": 5, "magnetic_order": "ferromagnetic"}, "notes_on_the_results": {"notes": ["With 2% less and more volume (steps of 0.02 in ln V), and the shape and atoms relaxed, in the same magnetic order, the pressure changes by +1.32 and −1.17 GPa, which is a bulk modulus of 62.3 GPa. Each 1% of volume changes a by 0.36% and c by 0.28%.", "The integral of the spin density's size, which is 0.11 μB per atom, changes by +0.02% when squeezed and by −0.03% when stretched, so d ln m/d ln V is −0.01. The net moment doesn't change.", "The remaining notes are on the crystal's structure and ground state.", "The ground state's Fermi level lies about 0.3 eV below a gap of about 1.3 eV, with 2 holes between them for every 19 atoms."]}, "run_times": {"this_property": ["r²SCAN relaxation in a fixed cell, 5 runs (19 atoms, 320 k-points, spin-polarised): from 28 s (1 step) to 79 s (5 steps) on 16 vCPUs (AMD EPYC), summing to 4.3 min."]}}